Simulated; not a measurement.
{"formula": "Na5GeAs3", "space_group": "P2_1/c", "property": "Bader charges", "method": {"name": "r²SCAN, with Bader's analysis of the density", "program": "our DFT code", "known_error": "In our tests on over 100 crystals, our DFT code's and VASP's mean charges of an element differed by 0.01 e in the median, and by about 0.3 e at most, in perchlorates, where our DFT code's match a calculation with all the electrons."}, "notes": ["Sites are numbered by element in the order of the structure's list, and are given only where an element's atoms differ by 0.05 e or more.", "A Bader charge is not an oxidation state: in a salt it's usually smaller, and in an alloy it also counts how the atoms share the space.", "Our own script averages the atoms' charges, and gives any maximum of the density on a bond between two like atoms of a non-metal or metalloid to those atoms."], "values": {"mean_charges_e": {"Na": 0.81, "Ge": 0.39, "As": -1.48}, "charges_of_unlike_sites_e": {"As1": -1.61, "As2": -1.23, "As3": -1.59}, "mean_basin_volumes_Å3": {"Na": 10.6, "Ge": 19.7, "As": 45.5}}, "structure": {"cell": {"a": 8.282, "b": 7.527, "c": 15.771, "beta": 121.61}, "sites": [["Na", "4e", 0.0035, 0.1632, 0.0809], ["Na", "4e", 0.0797, 0.0044, 0.7578], ["Na", "4e", 0.2624, 0.5179, 0.0868], ["Na", "4e", 0.3154, 0.6463, 0.7421], ["Na", "4e", 0.4153, 0.0351, 0.0852], ["Ge", "4e", 0.341, 0.1438, 0.4122], ["As", "4e", 0.072, 0.235, 0.9182], ["As", "4e", 0.3427, 0.6903, 0.9329], ["As", "4e", 0.359, 0.2396, 0.2697]], "relaxed_in": "r²SCAN", "starting_structure": "a measured one from the Crystallography Open Database"}, "ground_state": {"method": "r²SCAN", "program": "our DFT code", "energy_above_hull_meV_per_atom": 0, "magnetic_order": "none"}, "notes_on_the_results": {"notes": ["The remaining notes are on the crystal's structure and ground state.", "At its size, the gap in r²SCAN is typically 20 to 40% too narrow, by our tests, and can be under half the real one."]}, "run_times": {"this_property": ["Our DFT code, r²SCAN single point with Bader charges (36 atoms, 48 k-points): 38 s on 16 vCPUs (AMD EPYC)."]}}